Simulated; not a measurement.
{"formula": "AuAl2", "space_group": "Fm-3m", "property": "core-level binding energy in X-ray photoemission", "of": {"line": "Au 4f7/2"}, "method": {"name": "HSE06 without the valence electrons' spin–orbit coupling, with a core electron lifted to the Fermi level on one atom in a supercell of 24 atoms, and the valence electrons relaxed (ΔSCF)", "program": "dft", "known_error": "In our tests without moments, this calculation in HSE06 put 15 measured lines of elements past Ti too low by 0.4 to 2.8 eV, so only differences between one element's crystals should be set against measurements."}, "notes": ["The energies are the calculation's own, with no measured line to set their scale. In the supercell, the DFT code's search for a lower state of the electrons was off. Satellites, vibrations and surfaces are left out."], "structure": {"cell": {"a": 6.01}, "sites": [["Au", "4a", 0, 0, 0], ["Al", "8c", 0.25, 0.25, 0.25]], "relaxed_in": "r²SCAN", "starting_structure": "a measured one from the Crystallography Open Database"}, "values": {"binding_energy_from_the_fermi_level_eV": 84.78, "counted_from": "the Fermi level"}, "ground_state": {"method": "r²SCAN", "program": "dft", "energy_above_hull_meV_per_atom": 0, "magnetic_order": "none"}, "notes_on_the_results": {"notes": ["The same calculation in plain r²SCAN gives 85.93 eV. Part of that difference is the core's own, and alike in all of the element's crystals."]}, "run_times": {"this_property": ["HSE06 single point (3 atoms, 8×8×8 k-mesh): 12 s on 16 vCPUs (AMD EPYC).", "HSE06 ΔSCF core-level binding energy from a ground state and a spin-polarised core-hole run (24 atoms, 4×4×4 k-mesh): 4.0 min on 16 vCPUs (AMD EPYC).", "r²SCAN single point (3 atoms, 8×8×8 k-mesh): 3 s on 4 vCPUs (AMD EPYC).", "r²SCAN ΔSCF core-level binding energy from a ground state and a spin-polarised core-hole run (24 atoms, 4×4×4 k-mesh): 12 s on 16 vCPUs (AMD EPYC).", "Together these used 70 vCPU-minutes."]}}